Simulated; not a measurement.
{"formula": "Fr2TlPdF6", "space_group": "Fm-3m", "property": "relaxed structure and formation energy", "method": {"name": "r²SCAN", "program": "our DFT code", "known_error": "On oxides and halides in our tests, it missed measured formation enthalpies by 0.07 eV per atom and volumes by 1% on average."}, "notes": ["A learned potential took the relaxation's first steps, and DFT finished it. No distortion of lower symmetry was looked for, except any that an order of spins or orbitals brings, so the crystal may be unstable against one.", "The values with spin–orbit coupling rest on a further run, with no atom moved and the spins started along c. All the others leave it out. In our tests on six compounds, our DFT code and VASP differed by 0.01 eV per atom on average in the coupling's effect on the formation energy.", "The hull is built from a list of measured and predicted phases of these elements, in the same method. Most of those were relaxed by a learned potential and then loosely by DFT, which in a few left the potential's cell as it was.", "Our list of phases has no other structure of this formula, so none was compared.", "Nearly all the compounds of Fr from which the hull is built are copies of like elements' compounds, so a missing competing phase is likelier than usual.", "Francium has no stable isotope, so this crystal is radioactive.", "Its gap is called direct or indirect in the zone of the magnetic cell, which is twice as large as the crystal's primitive cell and folds its bands.", "r²SCAN can choose the wrong magnetic order, or give one to a crystal that really has none."], "caution": "Some of these results are doubtful; see the notes after them.", "structure": {"cell": {"a": 9.345}, "sites": [["Fr", "8c", 0.25, 0.25, 0.25], ["Tl", "4a", 0, 0, 0], ["Pd", "4b", 0.5, 0.5, 0.5], ["F", "24e", 0.2804, 0, 0]], "relaxed_in": "r²SCAN", "before_relaxation": {"source": "a guess, made by putting other elements into another crystal's structure, with its cell estimated from like compounds, by learned potentials and a fit to DFT's volumes", "space_group": "Fm-3m", "cell": {"a": 9.29}, "sites": [["Fr", "8c", 0.25, 0.25, 0.25], ["Tl", "4a", 0, 0, 0], ["Pd", "4b", 0.5, 0.5, 0.5], ["F", "24e", 0.2736, 0, 0]]}}, "values": {"formation_energy_eV_per_atom": -2.237, "energy_above_hull_meV_per_atom": 18, "band_gap_eV": 0.31, "gap_is_direct": false, "least_direct_gap_eV": 0.49, "density_g_per_cm3": 7.09, "volume_Å3_per_atom": 20.41, "magnetic_order": "antiferromagnetic", "kind_of_order_is_decided_in_this_method": false, "net_moment_μB_per_formula_unit": 0.0, "formation_energy_with_spin_orbit_eV_per_atom": -2.22, "band_gap_with_spin_orbit_eV": 0.29, "dimensions_of_bonding": 3, "is_polar": false, "nearest_neighbours_Å": {"Pd–F": 2.05, "Tl–F": 2.62, "Fr–F": 3.32}, "neighbours": {"Fr": "12 F at 3.32 Å [FrF₁₂ cuboctahedron]", "Tl": "6 F at 2.62 Å [TlF₆ octahedron]", "Pd": "6 F at 2.05 Å [PdF₆ octahedron]", "F": "1 Pd at 2.05 Å, 1 Tl at 2.62 Å (Pd–F–Tl 180°) and 4 Fr at 3.32 Å"}, "lowest_mixture_of_other_formulas": [{"formula": "Fr2PdF5", "space_group": "P4/mmm", "share_of_atoms": 0.48, "formation_energy_eV_per_atom": -2.332, "structure_is_by_analogy": true}, {"formula": "FrTlF3", "space_group": "Fm-3m", "share_of_atoms": 0.4, "formation_energy_eV_per_atom": -2.421, "structure_is_by_analogy": true}, {"formula": "TlPdF3", "space_group": "Pm-3m", "share_of_atoms": 0.1, "formation_energy_eV_per_atom": -1.678, "structure_is_from": "the Materials Project"}, {"formula": "Pd", "share_of_atoms": 0.02}], "energy_above_that_mixture_meV_per_atom": 18}, "notes_on_the_results": {"notes": ["Through its 6 F, Tl shares corners with 6 Pd. Through its 6 F, Pd shares corners with 6 Tl. That count leaves out Fr.", "The formation energy is relative to bcc Fr (a calculated form, as the solid has never been made), hcp Tl, fcc Pd (ferromagnetic in r²SCAN, unlike the real metal; the moments lower that metal by about 10 meV per Pd atom) and F₂ molecules.", "The relaxed crystal is itself among the listed phases, one built by analogy with a form of Cs₂TlPdF₆.", "The magnetic order is undecided, since the lowest states are too close to rank with confidence.", "The starting structure's symmetry leaves electrons in a partly filled degenerate level, so strains that split it were tried too, and led to this state.", "A distortion to a lower symmetry strains the crystal by up to 2.4% and shifts atoms by up to 0.09 Å, which is averaged out in the structure that is given. Before that averaging, Pd has 6 F (4 at 1.98 and 2 at 2.19 Å).", "Spin–orbit coupling changes the gap by at most a third, and on average narrows the direct gaps by under a third of the least one, so the bands are taken not to be inverted by it.", "Without a U, the gap in r²SCAN of a compound with moments on an open d shell can be several times too narrow."]}, "run_times": {"relaxation_and_ground_state": ["The learned potential PET-MAD, first guess at the structure, which DFT may not use (10 atoms): 12 s on 4 vCPUs (AMD EPYC).", "Our DFT code, r²SCAN single point, 15 runs: from 8 s (10 atoms, 5×5×5 k-mesh, light settings) to 49 s (10 atoms, 432 k-points, spin-polarised) on 4 vCPUs (Intel Xeon), summing to 7.3 min.", "Our DFT code, r²SCAN single point, 4 runs (spin-polarised): from 17 s (20 atoms, 64 k-points, light settings) to 52 s (40 atoms, 64 k-points, light settings) on 16 vCPUs (Intel Xeon), summing to 2.5 min.", "Our DFT code, r²SCAN relaxation, 4 runs (spin-polarised): from 64 s (10 atoms, 432 k-points, 2 steps) to 3.9 min (20 atoms, 96 k-points, 13 steps) on 16 vCPUs (Intel Xeon), summing to 8.1 min.", "Our DFT code, r²SCAN single point with band energies, 3 runs (20 atoms, spin-polarised): from 28 s (108 k-points, bands at 56 k-points) to 47 s (108 k-points, bands at 12 k-points) on 16 vCPUs, summing to 1.8 min.", "Our DFT code, r²SCAN+SOC single point with band energies, 2 runs (20 atoms, 32 k-points): 6.2 min (bands at 11 k-points) and 27 min (with a search for the band edges over many further k-points) on 16 vCPUs (Intel Xeon).", "Together these used 13 vCPU-hours."]}}